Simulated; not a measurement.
{"formula": "BaBiO(BO3)", "space_group": "Pnma", "property": "Seebeck coefficient against doping and temperature", "of": {"carriers": "electrons"}, "method": {"name": "Boltzmann equation at a constant relaxation time, on r²SCAN's bands with spin–orbit coupling", "program": "The DFT code and BoltzTraP2 26.3.1", "known_error": "In our only tests with gaps over 1 eV in r²SCAN, on three oxides and TiCoSb, whose gaps reach 2.2 eV, it fell short of all 14 measured coefficients, typically by a third. Our checks add no k-points between the lines that a note describes, so a value can occasionally be off by several times what they show, above all where many bands cross near an edge, as in a supercell."}, "notes": ["Each mass is that of one parabolic band with as many electrons and the same conductivity or Seebeck coefficient.", "The values without an axis are for grains of all orientations side by side.", "While one sign of carrier conducts, the coefficient depends on how the relaxation time changes with energy, and not on its length. The second set of values has scattering in proportion to the density of states, which in doped crystals missed measurements by more, nearly always falling short, and sometimes had the wrong sign.", "Doping only moves the Fermi level in the static crystal's bands, which is crude at 10²¹ per cm³. Phonon drag and polarons are left out, and whether the crystal can be so doped or so heated isn't calculated.", "The remaining notes are on the crystal's structure and ground state.", "With spin–orbit coupling a gap in r²SCAN is usually too narrow, so it needn't be nearer the real one than the gap without."], "caution": "Some of these results are doubtful; see the notes after them.", "values": {"net_doping_per_cm3": [1e+18, 1e+19, 1e+20, 1e+21], "seebeck_coefficient_microvolt_per_K": {"300 K": [-580, -384, -204, -100], "600 K": [-713, -515, -322, -153], "900 K": [-767, -569, -372, -183]}, "seebeck_coefficient_with_scattering_by_density_of_states_microvolt_per_K": {"300 K": [-509, -312, -130, -15], "600 K": [-623, -425, -233, -90], "900 K": [-697, -499, -304, -138]}, "seebeck_coefficient_by_axis_microvolt_per_K": {"a": {"300 K": [-528, -331, -152, -79], "600 K": [-664, -467, -277, -124], "900 K": [-732, -534, -338, -159]}, "b": {"300 K": [-598, -402, -226, -120], "600 K": [-740, -542, -348, -170], "900 K": [-788, -590, -393, -200]}, "c": {"300 K": [-581, -384, -200, -86], "600 K": [-701, -503, -309, -141], "900 K": [-754, -556, -359, -171]}}, "conductivity_over_relaxation_time_1e18_per_ohm_m_s": {"300 K": [0.024, 0.24, 2.2, 16], "600 K": [0.017, 0.17, 1.7, 14], "900 K": [0.014, 0.14, 1.4, 13]}, "conductivity_over_relaxation_time_by_axis_1e18_per_ohm_m_s": {"a": {"300 K": [0.0079, 0.077, 0.6, 2.7], "600 K": [0.0037, 0.036, 0.34, 2.2], "900 K": [0.0025, 0.025, 0.24, 1.9]}, "b": {"300 K": [0.022, 0.22, 2.1, 20], "600 K": [0.02, 0.2, 1.9, 18], "900 K": [0.018, 0.18, 1.8, 17]}, "c": {"300 K": [0.042, 0.42, 4.0, 25], "600 K": [0.029, 0.28, 2.7, 22], "900 K": [0.022, 0.22, 2.2, 19]}}, "fermi_level_above_the_conduction_band_bottom_eV": {"300 K": [-0.11, -0.05, 0.02, 0.13], "600 K": [-0.29, -0.17, -0.05, 0.1], "900 K": [-0.5, -0.32, -0.14, 0.06]}, "conductivity_mass_in_electron_masses": {"300 K": [1.2, 1.2, 1.3, 1.8], "600 K": [1.6, 1.6, 1.7, 2.0], "900 K": [2.0, 2.0, 2.0, 2.2]}, "seebeck_mass_in_electron_masses": {"300 K": [2.0, 2.0, 2.1, 3.6], "600 K": [2.7, 2.7, 2.8, 3.1], "900 K": [2.8, 2.8, 2.8, 2.8]}, "highest_power_factor_over_relaxation_time_1e10_W_per_m_K2_s": {"300 K": 16, "600 K": 33, "900 K": 43}, "doping_at_that_power_factor_per_cm3": {"300 K": 1e+21, "600 K": 1e+21, "900 K": 1e+21}, "seebeck_coefficient_at_that_power_factor_microvolt_per_K": {"300 K": -101, "600 K": -156, "900 K": -183}, "gap_of_these_bands_eV": 3.94}, "structure": {"cell": {"a": 8.648, "b": 5.15, "c": 9.715}, "sites": [["Ba", "4c", 0.0069, 0.25, 0.184], ["Bi", "4c", 0.1936, 0.25, 0.562], ["B", "4c", 0.2987, 0.25, 0.9429], ["O", "4c", 0.311, 0.25, 0.0853], ["O", "4c", 0.4241, 0.25, 0.5839], ["O", "8d", 0.2066, 0.5141, 0.3771]], "relaxed_in": "r²SCAN", "starting_structure": "a calculated one from the Materials Project"}, "ground_state": {"method": "r²SCAN", "program": "dft", "energy_above_hull_meV_per_atom": 0, "magnetic_order": "none"}, "notes_on_the_results": {"notes": ["The bands have a gap of 3.94 eV, against a gap of 4.16 eV without spin–orbit coupling.", "Within 0.3 eV of their bottom, the conduction bands have minima at a point near k = (0.29, 0, 0) (2 valleys), at the zone-boundary point k = (0, 0.5, 0.5) (one valley, shared by 2 bands, 0.11 eV higher) and at a point near k = (0.5, 0.5, 0.33) (2 valleys, 0.24 eV higher). Here k is in the reciprocal axes of the conventional cell. Valleys with a barrier of under 15 meV between them count as one. Where two bands cross, the interpolation can make the crossing look like a valley.", "The sums count the calculated bands' states within 1.2 eV of the band edges, with BoltzTraP2's limit on the Fermi function's argument (fd._FD_XMAX) set to 60. For the second set, our script finds the mean squared velocity at each energy in bins of 0.005 meV, on up to eight randomly shifted k-meshes.", "BoltzTraP2 interpolated the bands from 538 k-points that symmetry leaves distinct, and misses further points near the edges by about 1 meV. The crystal's lattice planes lie up to 9.7 Å apart, so each k-point near a band edge was put on a line of 12 across the zone, at right angles to those planes. As a check, the sums were repeated with lines of half as many, and with a Fourier series that is smoother from one line to the next, each time with other random shifts. That changes the given tables of Seebeck coefficients and conductivities by 2% or less, with a coefficient's size taken as at least 86 μV/K and at most 500.", "The highest power factor is sought among the dopings of 10¹⁷ to 10²¹ per cm³ that give the coefficient the carriers' own sign, and leave the Fermi level within 0.5 eV of the gap. At 900 K it is still rising at one of those limits.", "The remaining notes are on the crystal's structure and ground state.", "Without spin–orbit coupling, a wide gap in r²SCAN of an oxide of Bi is typically within about 10% of the measured edge of absorption."]}, "run_times": {"this_property": ["r²SCAN+SOC single point with band energies, 3 runs (28 atoms, 24 k-points): from 35 s (bands at 24 k-points) to 1.9 min (bands at 123 k-points) on 16 vCPUs (AMD EPYC), summing to 4.2 min.", "r²SCAN+SOC single point with band energies, 2 runs (28 atoms, 24 k-points, bands at 156 k-points): 6.0 to 6.8 min each on 16 vCPUs (Intel Xeon).", "BoltzTraP2, band interpolation and Boltzmann transport, 3 runs (28 atoms, 22 bands): from 27 s (538 irreducible k-points) to 37 s (421 irreducible k-points) on 4 vCPUs, summing to 97 s.", "BoltzTraP2, band interpolation and search for valleys (28 atoms, 22 bands, 232 irreducible k-points): 3 s on 4 vCPUs (AMD EPYC).", "Together these used 4.6 vCPU-hours."]}}